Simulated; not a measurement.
{"formula": "Cs2BaTa6O3Br15", "space_group": "P-31c", "property": "orbital make-up of the electronic states", "method": {"name": "r²SCAN+rVV10, with Löwdin's projections of the states", "program": "our DFT code", "known_error": "In our tests on 61 crystals, our DFT code and VASP agreed within 0.05 eV on a centre and 1 point on a share nine times in ten, but another choice of orbitals often changes a share by 10 to 60% of itself, and typically moves a centre by 0.1 eV, or by 0.3 for an early metal's d and 0.7 for a metal's p."}, "notes": ["Our DFT code projects the states on free atoms' orbitals, made orthogonal by Löwdin's method, and our own script averages over energy, so counts and shares are approximate.", "A shell's centre is the mean energy of the middle 80% of its filled states, over all its element's atoms, and its marks are the means around their 10% and 90% points. Its count includes its share of the bonds, so a formally empty shell has one too.", "What a shell has below the lowest energy that is counted, as in the 2s bands of N, O and F, is left out, so its count can be short.", "Energies are from the Fermi level, and states are counted down to −12 eV, or −17 for Cs 5p and Ba 5p. A shell may have gaps between its marks, so its centre is a mean and needn't be a level. Weight in a distant band can pull a mark far out, and the centre too.", "Densities of states are of both spins, and are converged to about 5%, except beside narrow peaks and in dips. Those at the Fermi level are averaged over about 0.1 eV, so beside a steep edge they take in its tail.", "The empty d shell of Cs isn't projected on, though those of Ca, Sr and Ba are. So the other atoms' figures take in part of that weight, and can read up to about a fifth higher than they would beside one of those three.", "The rest of the states lies in shells that aren't named, such as most elements' outer s, or in no orbital, as between the atoms. Most metals' empty p shells aren't projected on, so their neighbours' counts and shares take in part of that weight.", "The empty d shell of Ba is projected on for the shares, and not for the counts.", "The d shell of Ba is wide enough to take in part of the neighbours' states, so its weight at the Fermi level can be too high.", "These states are calculated without spin–orbit coupling, which would split Ba 5p, Br 4p, Cs 5p and Ta 5d.", "The remaining notes are on the crystal's structure and ground state.", "The ground state's band edges weren't searched for again with spin–orbit coupling, so its gap with that may be too wide. The ground state's two gaps alone don't show whether spin–orbit coupling has inverted the bands.", "Without a U, r²SCAN+rVV10 can turn an insulating oxide or halide with moments into a metal.", "r²SCAN+rVV10 can give a metal moments that are too large, or that the real one lacks, and can choose the wrong order."], "caution": "The crystal's structure or ground state is in some doubt; see the notes after the results.", "values": {"filled_shells": {"Cs 5p": {"electrons_per_atom": 6.0, "centre_eV": -8.07, "lower_mark_eV": -8.1, "upper_mark_eV": -7.9}, "Ba 5p": {"electrons_per_atom": 6.0, "centre_eV": -12.46, "lower_mark_eV": -12.5, "upper_mark_eV": -12.3}, "Ta 5d": {"electrons_per_atom": 3.4, "centre_eV": -2.84, "lower_mark_eV": -5.8, "upper_mark_eV": -0.5}, "O 2p": {"electrons_per_atom": 4.8, "centre_eV": -5.0, "lower_mark_eV": -6.1, "upper_mark_eV": -2.7}, "Br 4p": {"electrons_per_atom": 5.4, "centre_eV": -3.24, "lower_mark_eV": -5.3, "upper_mark_eV": -1.8}}, "states_at_the_fermi_level_per_eV_per_atom": 0.4, "mean_states_per_eV_per_atom_in_ranges_from_the_fermi_level": {"−1.5 to 0 eV": 0.27, "−0.3 to 0 eV": 0.12, "0 to 0.3 eV": 0.12, "0 to 1.5 eV": 0.049}, "shares_at_the_fermi_level_percent": {"Ta 5d": 74, "Br 4p": 13, "O 2p": 7, "Ba 5d": 1, "the rest": 6}, "states_at_the_fermi_level_per_eV_per_atom_of_its_element": {"Ba 5d": 0.063, "Ta 5d": 1.31, "O 2p": 0.23, "Br 4p": 0.095}}, "structure": {"cell": {"a": 9.727, "c": 17.886}, "sites": [["Cs", "4f", "1/3", "2/3", 0.5454], ["Ba", "2c", "1/3", "2/3", 0.25], ["Ta", "12i", 0.0147, 0.1846, 0.1838], ["O", "6h", 0.1713, 0.8287, 0.25], ["Br", "6h", 0.7893, 0.2107, 0.25], ["Br", "12i", 0.0159, 0.2217, 0.9155], ["Br", "12i", 0.061, 0.4511, 0.111]], "relaxed_in": "r²SCAN+rVV10", "starting_structure": "a calculated one from the Materials Cloud three-dimensional crystals database, as copied in the data set Massive Atomic Diversity"}, "ground_state": {"method": "r²SCAN+rVV10", "program": "our DFT code", "energy_above_hull_meV_per_atom": 2, "magnetic_order": "ferromagnetic", "kind_of_order_is_decided_in_this_method": false}, "notes_on_the_results": {"notes": ["Within 1.5 eV of the Fermi level the density of states, per eV and atom and averaged over about 0.1 eV, is highest (0.73) at −0.60 eV. It stays above half of that from −0.97 to −0.38 eV. Unaveraged, it is under 0.002, as in a gap or a very light band, from about +0.06 to +1.36 eV.", "The remaining notes are on the crystal's structure and ground state.", "The magnetic order is undecided, since a rougher run with opposed spins, which are slight within the atomic spheres, ended near or below parallel spins and wasn't followed up.", "The ground state's Fermi level lies less than 0.1 eV above a gap of about 0.4 eV, with 2 electrons between them for every 54 atoms, and less than 0.1 eV below a gap of about 1.4 eV, with 2 holes between them for every 54 atoms."]}, "run_times": {"this_property": ["Our DFT code, r²SCAN+rVV10 single point with density of states, 2 runs (54 atoms, 75 k-points, 256-point k-mesh for the density of states, spin-polarised): 7.1 to 15 min each on 16 vCPUs (AMD EPYC).", "Of these, the runs added for the analysis of the shells (methods run: r²SCAN+rVV10) used 3.9 vCPU-hours.", "Of these, the runs added for the analysis of the Fermi level (methods run: r²SCAN+rVV10) used 1.9 vCPU-hours.", "A calculation may also rest on runs that weren't added for it."]}}